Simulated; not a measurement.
{"formula": "Rb3Ag2F9", "space_group": "P-3m1", "property": "orbital make-up of the electronic states", "method": {"name": "r²SCAN, with Löwdin's projections of the states", "program": "our DFT code", "known_error": "In our tests on 61 crystals, our DFT code and VASP agreed within 0.05 eV on a centre and 1 point on a share nine times in ten, but another choice of orbitals often changes a share by 10 to 60% of itself, and typically moves a centre by 0.1 eV, or by 0.3 for an early metal's d and 0.7 for a metal's p."}, "notes": ["Our DFT code projects the states on free atoms' orbitals, made orthogonal by Löwdin's method, and our own script averages over energy, so counts and shares are approximate.", "A shell's centre is the mean energy of the middle 80% of its filled states, over all its element's atoms, and its marks are the means around their 10% and 90% points. Its count includes its share of the bonds, so a formally empty shell has one too.", "What a shell has below the lowest energy that is counted, as in the 2s bands of N, O and F, is left out, so its count can be short.", "Energies are from the valence-band top, and states are counted down to −12 eV, or −17 for Rb 4p. A shell may have gaps between its marks, so its centre is a mean and needn't be a level. Weight in a distant band can pull a mark far out, and the centre too.", "The shares of the highest filled and the lowest empty state are means over any states that are degenerate with them. Those within 0.3 eV can differ, since a flatter band nearby can outweigh that state.", "The rest of the states lies in shells that aren't named, such as most elements' outer s, or in no orbital, as between the atoms. Most metals' empty p shells aren't projected on, so their neighbours' counts and shares take in part of that weight.", "These states are calculated without spin–orbit coupling, which would split Rb 4p.", "The remaining notes are on the crystal's structure and ground state.", "r²SCAN can choose the wrong magnetic order, or give one to a crystal that really has none."], "caution": "The crystal's structure or ground state is in some doubt; see the notes after the results.", "values": {"filled_shells": {"Rb 4p": {"electrons_per_atom": 6.0, "centre_eV": -7.59, "lower_mark_eV": -7.8, "upper_mark_eV": -7.3}, "Ag 4d": {"electrons_per_atom": 8.9, "centre_eV": -3.46, "lower_mark_eV": -5.6, "upper_mark_eV": -0.6}, "F 2p": {"electrons_per_atom": 5.6, "centre_eV": -2.21, "lower_mark_eV": -4.7, "upper_mark_eV": -0.9}}, "shares_within_0.3_eV_of_the_valence_band_top_percent": {"F 2p": 61, "Ag 4d": 37, "the rest": 2}, "shares_within_0.3_eV_of_the_conduction_band_bottom_percent": {"F 2p": 51, "Ag 4d": 45, "the rest": 3}, "shares_of_the_highest_filled_state_percent": {"F 2p": 60, "Ag 4d": 37, "the rest": 2}, "shares_of_the_lowest_empty_state_percent": {"F 2p": 49, "Ag 4d": 47, "the rest": 4}}, "structure": {"cell": {"a": 6.042, "c": 7.615}, "sites": [["Rb", "1a", 0, 0, 0], ["Rb", "2d", "1/3", "2/3", 0.3649], ["Ag", "2d", "1/3", "2/3", 0.8426], ["F", "3e", 0.5, 0, 0], ["F", "6i", 0.1746, 0.8254, 0.6906]], "relaxed_in": "r²SCAN", "starting_structure": "a calculated one from the Alexandria database"}, "ground_state": {"method": "r²SCAN", "program": "our DFT code", "energy_above_hull_meV_per_atom": 26, "magnetic_order": "antiferromagnetic"}, "notes_on_the_results": {"notes": ["The highest energy at which Rb 4p holds most of the states is −7.36 eV, and the next band begins 1.35 eV above that.", "The remaining notes are on the crystal's structure and ground state.", "Without a U, the gap in r²SCAN of a compound with moments on an open d shell can be several times too narrow."]}, "run_times": {"this_property": ["Our DFT code, r²SCAN single point with density of states (14 atoms, 100 k-points, 968-point k-mesh for the density of states, spin-polarised): 77 s on 16 vCPUs (Intel Xeon)."]}}